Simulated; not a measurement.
{"formula": "InSiSe3", "space_group": "P-31m", "property": "point defect", "of": {"defect": "S on Se's site"}, "method": {"name": "r²SCAN+rVV10 supercell at one k-point, searched from several starting structures in PBEsol, corrected for its size, and set against HSE06's band edges", "program": "VASP 6.6.1, with our DFT code for the band edges and the permittivity, and pydefect 0.10.1 for the correction", "known_error": "This sort of defect wasn't checked systematically, but donors' levels deeper than 0.1 eV were 0.4 eV from measured ones on average, and anion vacancies' 0.6 eV; formation energies were 0.5 eV off for Schottky and Frenkel pairs, nearly all in halides, and a like calculation of neutral oxygen vacancies was 0.8 eV off."}, "notes": ["Charges from +2 to −2 were calculated, in a supercell of 60 atoms whose images lie 11.3 Å apart. There, at one mean-value k-point, away from Γ, VASP relaxed 13 defect structures with PBEsol, and then, with r²SCAN+rVV10, the best at each charge that the defect held. A relaxation stops, often at its first step in the second functional, once it is predicted to gain under 4 meV more in the first or 8 meV in the second, and that gain is counted. One that runs out of steps may have up to 50 meV left. The size correction (after Kumagai and Oba) uses a static permittivity of 6.4 to 16.7 by axis.", "An electron that might trap itself beside it wasn't sought. Only the nearest neighbours are listed, so longer bonds may be left out.", "The remaining notes are on the crystal's structure and ground state.", "The gap in r²SCAN+rVV10 is typically 20 to 30% too narrow, by our tests."], "structure": {"cell": {"a": 6.519, "c": 6.788}, "sites": [["In", "2c", "1/3", "2/3", 0], ["Si", "2e", 0, 0, 0.1677], ["Se", "6k", 0.3362, 0, 0.2608]], "relaxed_in": "r²SCAN+rVV10", "starting_structure": "a calculated one, made by putting other elements into a structure from the Materials Project or the Crystallography Open Database and relaxing it with the learned potential PET-OMat"}, "values": {"host_band_gap_eV": 1.64, "stable_charges": [0], "transition_levels": [], "formation_energy_with_fermi_level_at_valence_band_top_eV": {"0": 0.1}, "formation_energy_with_fermi_level_in_mid_gap_eV": 0.1, "growth_for_these_energies": {"favours_the_defect": "most", "chemical_potentials_from_elements_at_0_K_eV": {"S": -0.97, "Se": -0.73}, "in_equilibrium_with": ["solid InSe from the Materials Project", "solid SiS₂ from the Materials Project"]}}, "ground_state": {"method": "r²SCAN+rVV10", "program": "our DFT code", "energy_above_hull_meV_per_atom": 0, "magnetic_order": "none"}, "notes_on_the_results": {"notes": ["Aligned by the mean electrostatic potential, HSE06's valence-band top lies 0.25 eV below r²SCAN+rVV10's, and its conduction-band bottom 0.14 eV above r²SCAN+rVV10's, whose gap is 1.25 eV with the supercell's settings. Unless it is said below, a deep level stays put while those edges move, so its depth changes by that edge's shift.", "The defect is neutral at every Fermi level, with no level in the gap.", "At a charge of 0, it has 1 Si at 2.14 Å, where Se had 1 Si at 2.28 Å."]}, "run_times": {"this_property": ["Our DFT code, r²SCAN single point, 2 runs (10 atoms): 7 s (4×4×4 k-mesh) and 15 s (192 k-points) on 4 vCPUs (Intel Xeon).", "Our DFT code, r²SCAN single point with band energies, 4 runs (10 atoms): from 7 s (4×4×4 k-mesh, bands at 15 k-points) to 13 s (4×4×4 k-mesh, bands at 55 k-points) on 4 vCPUs, summing to 40 s.", "Our DFT code, HSE06 single point with band energies (10 atoms, 4×4×4 k-mesh, bands at 3 k-points): 64 s on 16 vCPUs (AMD EPYC).", "Our DFT code, r²SCAN DFPT Γ-point phonons, permittivity and Born charges with their ground state (10 atoms, 4×4×4 k-mesh, 6×6×6 k-mesh for the density and further k-points of its own for the field's response): 80 s on 16 vCPUs (AMD EPYC).", "pydefect, finite-size charge corrections, 13 runs: 2 to 4 s each on 4 vCPUs, summing to 35 s.", "Its runs, timed or not, include those on the perfect crystal, and any on an element, but not those behind its hull of competing phases."]}}